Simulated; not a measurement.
{"series": "Guests making the same hops into vacancies of amorphous NbN, in which only the guest changes", "guest": "Y", "host": "amorphous NbN", "what": "One Y atom on a site of Nb, hopping into a vacancy of that site's element beside it. A real glass needn't diffuse by vacancies, which can close up, above all when it's warm.", "method": "Plane-wave PAW DFT in our DFT code, in neutral cells at the host's own lattice, with a Gaussian smearing of 0.1 eV and no vibrational terms. r²SCAN relaxed the atoms to about 0.025 eV/Å, and ran climbing-image elastic bands to 0.06, at the one k-point (¼, ¼, ¼) and without the program's default test that a top has only one unstable direction. Its energies are single points with a search for lower electronic states, on a shifted 2×2×2 mesh, with a smooth cutoff centred on 510 eV, and are extrapolated to no smearing. PBEsol and RPBE have the same structures, scaled to the host's volume in that functional, with no relaxation or search of their own, so a very low barrier can come out negative. They start from r²SCAN's state, or for a foreign guest from V to Ni afresh, with a moment on it.", "search": "The learned potential PET-MAD-S 1.6 tried 24 random vacancies, each with up to three of its nearest like atoms. 23 stayed open at both ends of a hop with a barrier, and each took its easiest such hop. r²SCAN ran 12 of them for the host's own atom, and these are among those that it confirmed. So they aren't a fair sample of all its sites, and probably favour that atom over a guest. A guest starts from that atom's band. The potential also relaxed three bowed paths for it, and r²SCAN ran the lowest that went another way, if that was about as low. Other neighbours' hops, and the vacancy's way back round the guest, weren't tried.", "definitions": "The substitution energy is that of exchanging a host atom for the guest, with both elements as reservoirs. It and the binding count from any lower state to which the host relaxed once its atom was put back (host_settled_by_eV). A vacancy's formation energy is against its own element too. The binding is positive where the guest makes the vacancy cheaper to form. The barrier is the path's top over its start. The activation over the host's own atom is the guest's barrier, less that atom's on the same hop and less the binding. An element's reference is its crystal, relaxed in each functional: hexagonal close-packed Y (μB an atom: 0.7 in r²SCAN, though the real metal is no magnet); body-centred cubic Nb. A rate is (kT/h) exp(−barrier/kT), with that prefactor assumed, for a guest that is already at the start. It ignores the hop back, and so is no rate of diffusion. Neighbours lie within 0.45 Å of the sum of the two covalent radii. Charges and volumes are Bader's, and are null where the program warned of unstable basins at or beside the guest, and for Be, whose charges proved erratic. Moments are Hirshfeld's, and in a host that is otherwise no magnet a small one on the cell alone may be an artefact. atoms_near lists those within 3.6 Å of the guest, by their x, y and z from it in Å. band is at the one k-point, and gives each image's distance of the guest from its start in Å, and its energy in eV. Of the other bands, an unfinished one was usually stopped as too high, so its top is no saddle, and one to no well ends under 0.05 eV below its top. band's_warnings are the program's own codes. estimated_change_at_a_relaxed_volume_eV comes from the pressures and the bulk modulus, and isn't included in any value.", "lab_check": "This sort of host hasn't been checked. In metallic glasses, changes between guests in the main method's mean activation over the host's own atom missed those in measured activation energies of diffusion by 105% of their size.", "known_errors": "Sites differ, and one guest's barriers in one host scatter by a median 60% of their mean. A missed path leaves a barrier too high. Twice as many bowed paths from another seed moved 48 barriers by a mean of 0.000 eV (0.0% of their mean size). Going from the one k-point to the mesh moved 1309 barriers of voids and vacancies by a mean of 0.05 eV (5% of their mean size), and a 3×3×3 mesh then moved 16 voids' barriers by a mean of 0.02 eV (1% of their mean size). VASP's r²SCAN, on the same structures, differed from 23 barriers by a mean of 0.005 eV (0.5% of their mean size). The test of a top's order left 13 voids' barriers unchanged, 12 of them in metallic glasses. Three more, in trial cells of nitrides, gave no comparison, as the repeat found a lower start. No larger cell was tried.", "the_host": {"cells": "3 periodic cells with no surface, chosen from four or five for a low energy and no strong Bragg peak, though so small a cell can be partly ordered or demixed. Learned potentials quenched them from the melt (NEP89, under 1 GPa, at about 100 K/ps; PET-MAD-S 1.6 at about 200 K/ps), with springs to keep hot anions from pairing. The learned PET-MAD-S 1.6 annealed each briefly and kept whichever of 500 or more local disturbances, swaps of unlike atoms among them, lowered it, and r²SCAN relaxed it to about zero stress. Such a glass can still settle further, and a deposited film can be more porous, less pure or crystalline.", "atoms_in_a_cell": {"N": 56, "Nb": 56}, "in_r²SCAN_without_spin": {"density_g_cm3": 7.47, "one_cell's_rough_bulk_modulus_GPa": 240, "states_at_the_Fermi_level_per_eV_and_atom": 0.36, "mean_Bader_charges_e": {"N": -1.64, "Nb": 1.64}}}, "over_the_hops": {"on_Nb_sites": {"substitution_energy_eV": {"count": 4, "mean": {"r²SCAN": -0.58, "PBEsol": -0.52, "RPBE": -0.51}, "r²SCAN's_range": [-1.82, -0.16], "r²SCAN's_standard_error": 0.41, "methods'_agreement_beyond_0.05_eV": {"on_each_member's_sign": {"agree": 3, "disagree": 0, "too_close_to_tell": 1}, "on_each_pair's_order": {"agree": 3, "disagree": 0, "too_close_to_tell": 3}}}, "binding_to_the_vacancy_eV": {"count": 4, "mean": {"r²SCAN": 0.54, "PBEsol": 0.45, "RPBE": 0.4}, "r²SCAN's_range": [0.11, 0.79], "r²SCAN's_standard_error": 0.16, "methods'_agreement_beyond_0.05_eV": {"on_each_member's_sign": {"agree": 3, "disagree": 0, "too_close_to_tell": 1}, "on_each_pair's_order": {"agree": 5, "disagree": 0, "too_close_to_tell": 1}}}, "barrier_eV": {"count": 4, "mean": {"r²SCAN": 0.61, "PBEsol": 0.69, "RPBE": 0.58}, "r²SCAN's_range": [0.06, 1.82], "r²SCAN's_standard_error": 0.41, "methods'_agreement_beyond_0.05_eV": {"on_each_member's_sign": {"agree": 2, "disagree": 0, "too_close_to_tell": 2}, "on_each_pair's_order": {"agree": 5, "disagree": 0, "too_close_to_tell": 1}}}, "activation_over_the_host's_own_atom_eV": {"count": 4, "mean": {"r²SCAN": -1.35, "PBEsol": -1.29, "RPBE": -1.26}, "r²SCAN's_range": [-2.35, -0.72], "r²SCAN's_standard_error": 0.35, "methods'_agreement_beyond_0.05_eV": {"on_each_member's_sign": {"agree": 4, "disagree": 0}, "on_each_pair's_order": {"agree": 5, "disagree": 1}}}}}, "hops": [{"hop": 1, "cell": 1, "between_sites_of": "Nb", "barrier_eV": {"r²SCAN": 0.45, "PBEsol": 0.59, "RPBE": 0.58}, "end_over_start_eV": {"r²SCAN": 0.14, "PBEsol": 0.22, "RPBE": 0.24}, "substitution_energy_eV": {"r²SCAN": -0.16, "PBEsol": -0.11, "RPBE": -0.03}, "binding_to_the_vacancy_eV": {"r²SCAN": 0.79, "PBEsol": 0.78, "RPBE": 0.71}, "activation_over_the_host's_own_atom_eV": {"r²SCAN": -2.35, "PBEsol": -2.28, "RPBE": -2.21}, "barrier_of_the_host's_own_atom_eV": {"r²SCAN": 2.01, "PBEsol": 2.09, "RPBE": 2.08}, "vacancy's_formation_energy_with_no_guest_eV": {"r²SCAN": 2.14, "PBEsol": 2.45, "RPBE": 1.7}, "log10_of_the_hop's_rate_per_s": {"100 °C": {"r²SCAN": 6.8, "PBEsol": 4.9, "RPBE": 5.1, "spread": 1.9}, "400 °C": {"r²SCAN": 9.8, "PBEsol": 8.7, "RPBE": 8.8, "spread": 1.1}}, "in_r²SCAN": {"with_no_vacancy": {"distance_from_the_site_Å": 0.1, "neighbours": {"N": {"count": 5, "shortest_Å": 2.31, "mean_Å": 2.33}, "Nb": {"count": 11, "shortest_Å": 2.95, "mean_Å": 3.18}}, "charge_e": 1.69, "volume_Å³": 12.3, "moment_μB": 0.0}, "at_the_start": {"neighbours": {"N": {"count": 5, "shortest_Å": 2.2, "mean_Å": 2.34}, "Nb": {"count": 10, "shortest_Å": 3.11, "mean_Å": 3.25}}, "charge_e": 1.87, "volume_Å³": 13.2, "moment_μB": 0.0, "atoms_near": "N 0.89 1.06 1.71; N 0.59 -2.10 -0.72; N -0.69 2.14 -0.65; N -0.98 -1.01 1.92; N -1.07 -0.34 -2.19; Nb -0.47 -2.87 1.09; Nb 0.99 -1.00 -2.84; Nb 0.75 2.97 0.79; Nb -0.79 0.86 2.96; Nb 0.72 2.00 -2.38; Nb -2.44 1.98 0.64; Nb -1.54 -2.37 -1.53; N 2.41 0.37 -2.14; Nb -2.98 -0.91 0.97; N 2.25 2.52 -0.59; Nb 2.42 -2.52 0.16; Nb -2.24 1.65 -2.20; N -3.46 0.46 -0.68"}, "at_the_top": {"neighbours": {"N": {"count": 7, "shortest_Å": 2.16, "mean_Å": 2.56}, "Nb": {"count": 10, "shortest_Å": 2.94, "mean_Å": 3.44}}, "charge_e": 1.95, "volume_Å³": 13.5, "moment_μB": 0.0, "atoms_near": "N -0.22 0.94 1.94; N -0.47 -2.23 -0.51; N 1.31 0.21 -1.99; N 1.09 2.29 -0.42; N -1.74 1.90 -0.47; N 2.61 -1.16 0.18; Nb -0.41 1.87 -2.24; N -2.11 -0.46 -2.08; Nb -0.39 2.85 0.99; Nb -0.12 -1.12 -2.83; Nb 1.32 -2.77 0.39; N -2.12 -1.13 2.07; N 2.84 1.02 1.78; Nb -1.57 -2.93 1.26"}, "moving_most_across_the_top": "the guest", "at_the_end": {"neighbours": {"N": {"count": 6, "shortest_Å": 2.22, "mean_Å": 2.38}, "Nb": {"count": 10, "shortest_Å": 2.97, "mean_Å": 3.31}}, "charge_e": 1.93, "volume_Å³": 12.8, "moment_μB": 0.0}, "jump_Å": 1.99, "neighbours_left_behind": 9, "other_atoms_that_moved_over_1_Å": [], "band": [[0.0, 0.0], [0.1, 0.05], [0.3], [0.6, 0.32], [1.0, 0.44], [1.1, 0.46], [1.3, 0.42], [1.6, 0.3], [1.7, 0.2], [1.9, 0.13], [2.0, 0.1]], "moved_with_spin": false, "rise_in_the_cell's_pressure_from_start_to_top_GPa": -0.35, "estimated_change_at_a_relaxed_volume_eV": {"barrier": 0.0}}}, {"hop": 2, "cell": 1, "between_sites_of": "Nb", "barrier_eV": {"r²SCAN": 0.09, "PBEsol": 0.2, "RPBE": 0.04}, "end_over_start_eV": {"r²SCAN": -1.03, "PBEsol": -1.0, "RPBE": -1.05}, "substitution_energy_eV": {"r²SCAN": -0.18, "PBEsol": -0.09, "RPBE": -0.09}, "binding_to_the_vacancy_eV": {"r²SCAN": 0.49, "PBEsol": 0.32, "RPBE": 0.33}, "activation_over_the_host's_own_atom_eV": {"r²SCAN": -1.17, "PBEsol": -1.03, "RPBE": -1.19}, "barrier_of_the_host's_own_atom_eV": {"r²SCAN": 0.76, "PBEsol": 0.9, "RPBE": 0.91}, "vacancy's_formation_energy_with_no_guest_eV": {"r²SCAN": 1.62, "PBEsol": 2.1, "RPBE": 1.29}, "log10_of_the_hop's_rate_per_s": {"100 °C": {"r²SCAN": 11.7, "PBEsol": 10.2, "RPBE": 12.3, "spread": 2.1}, "400 °C": {"r²SCAN": 12.5, "PBEsol": 11.6, "RPBE": 12.8, "spread": 1.2}}, "in_r²SCAN": {"with_no_vacancy": {"distance_from_the_site_Å": 0.1, "neighbours": {"N": {"count": 6, "shortest_Å": 2.2, "mean_Å": 2.38}, "Nb": {"count": 10, "shortest_Å": 2.9, "mean_Å": 3.11}}, "charge_e": 1.69, "volume_Å³": 12.2, "moment_μB": 0.0}, "at_the_start": {"neighbours": {"N": {"count": 6, "shortest_Å": 2.18, "mean_Å": 2.39}, "Nb": {"count": 11, "shortest_Å": 3.01, "mean_Å": 3.34}}, "charge_e": 1.86, "volume_Å³": 12.8, "moment_μB": 0.0, "atoms_near": "N -1.14 -0.91 -1.62; N -1.59 -0.83 1.31; N 1.33 1.86 -0.40; N -1.09 2.05 0.96; N 2.31 -0.38 0.93; N 1.75 -0.58 -1.82; Nb 1.00 1.34 -2.50; Nb -0.97 0.87 2.76; Nb 1.90 1.66 1.74; Nb -2.43 -2.01 -0.39; Nb 1.54 -1.25 2.64; Nb 3.16 0.74 -0.69; Nb 0.29 -2.46 -2.25; Nb 2.57 -2.14 -0.26; Nb -0.21 3.46 -0.48; N 0.54 -3.01 1.77; N -0.74 2.64 -2.33"}, "at_the_top": {"neighbours": {"N": {"count": 5, "shortest_Å": 2.17, "mean_Å": 2.32}, "Nb": {"count": 11, "shortest_Å": 2.94, "mean_Å": 3.44}}, "charge_e": 1.93, "volume_Å³": 13.0, "moment_μB": 0.0, "atoms_near": "N -0.52 -1.52 -1.46; N -0.91 -1.30 1.54; N -0.62 1.76 1.24; N 1.88 1.34 -0.20; N -0.17 1.74 -2.00; Nb 1.68 0.72 -2.31; Nb -0.33 0.37 2.96; N 2.39 -1.14 -1.59; Nb 0.43 3.06 -0.33; N -3.04 -0.81 -0.15; Nb -1.83 -2.60 -0.25; N 2.96 -0.88 1.15; Nb 2.46 1.11 1.91; Nb -2.67 1.82 1.49"}, "moving_most_across_the_top": "the guest", "at_the_end": {"neighbours": {"N": {"count": 7, "shortest_Å": 2.23, "mean_Å": 2.39}, "Nb": {"count": 9, "shortest_Å": 3.0, "mean_Å": 3.15}}, "charge_e": 1.92, "volume_Å³": 11.6, "moment_μB": 0.0}, "jump_Å": 2.16, "neighbours_left_behind": 9, "other_atoms_that_moved_over_1_Å": [], "band": [[0.0, 0.0], [0.1, 0.04], [0.5, 0.1], [0.8, 0.14], [1.2, 0.07], [1.6, -0.42], [2.1, -0.87], [2.1, -0.98], [2.2, -0.95], [2.2, -1.04]], "moved_with_spin": false, "rise_in_the_cell's_pressure_from_start_to_top_GPa": 0.53, "estimated_change_at_a_relaxed_volume_eV": {"barrier": -0.01}}}, {"hop": 3, "cell": 2, "between_sites_of": "Nb", "barrier_eV": {"r²SCAN": 1.82, "PBEsol": 1.87, "RPBE": 1.69}, "end_over_start_eV": {"r²SCAN": 0.74, "PBEsol": 0.81, "RPBE": 0.76}, "substitution_energy_eV": {"r²SCAN": -1.82, "PBEsol": -1.79, "RPBE": -1.81}, "binding_to_the_vacancy_eV": {"r²SCAN": 0.11, "PBEsol": -0.03, "RPBE": -0.04}, "activation_over_the_host's_own_atom_eV": {"r²SCAN": -0.72, "PBEsol": -0.68, "RPBE": -0.54}, "barrier_of_the_host's_own_atom_eV": {"r²SCAN": 2.43, "PBEsol": 2.58, "RPBE": 2.27}, "vacancy's_formation_energy_with_no_guest_eV": {"r²SCAN": 0.37, "PBEsol": 0.47, "RPBE": -0.12}, "log10_of_the_hop's_rate_per_s": {"100 °C": {"r²SCAN": -11.7, "PBEsol": -12.4, "RPBE": -10.0, "spread": 2.4}, "400 °C": {"r²SCAN": -0.5, "PBEsol": -0.9, "RPBE": 0.5, "spread": 1.4}}, "in_r²SCAN": {"with_no_vacancy": {"distance_from_the_site_Å": 0.1, "neighbours": {"N": {"count": 6, "shortest_Å": 2.3, "mean_Å": 2.37}, "Nb": {"count": 13, "shortest_Å": 3.13, "mean_Å": 3.37}}, "charge_e": 1.93, "volume_Å³": 12.3, "moment_μB": 0.0}, "at_the_start": {"neighbours": {"N": {"count": 6, "shortest_Å": 2.28, "mean_Å": 2.4}, "Nb": {"count": 12, "shortest_Å": 3.16, "mean_Å": 3.39}}, "charge_e": 1.94, "volume_Å³": 12.9, "moment_μB": 0.0, "atoms_near": "N -1.54 1.19 1.18; N 1.62 1.28 -1.05; N 0.79 -2.15 -0.45; N -1.86 -0.96 -1.06; N 1.56 0.22 1.80; N -1.00 -1.77 1.81; Nb -0.71 -2.53 -1.76; Nb 0.14 1.68 2.71; Nb 2.56 -1.64 1.13; Nb 2.54 1.88 0.75; Nb -3.19 0.72 -0.29; Nb 0.56 -1.19 3.14; Nb -1.89 0.20 -2.85; Nb 0.85 1.14 -3.14; Nb 3.27 -0.05 -1.35; Nb -2.71 -2.23 0.47; Nb -2.28 -0.19 2.72; N -2.29 1.99 -1.88"}, "at_the_top": {"neighbours": {"N": {"count": 5, "shortest_Å": 2.17, "mean_Å": 2.49}, "Nb": {"count": 11, "shortest_Å": 3.06, "mean_Å": 3.48}}, "charge_e": 1.94, "volume_Å³": 14.2, "moment_μB": 0.0, "atoms_near": "N 2.06 0.02 -0.70; N -1.32 -0.12 1.73; N -1.91 0.71 -1.36; N -1.51 -2.09 -0.53; N 1.80 -1.02 2.21; Nb 1.21 -0.12 -2.81; Nb -3.01 -0.59 0.17; Nb -1.58 -1.06 -2.43; N 1.52 1.96 2.02; N 0.95 2.03 -2.29; Nb 2.93 0.53 1.21; Nb 0.42 0.41 3.16; N -1.30 2.84 1.01; Nb -2.64 2.32 -0.40; N 1.15 -3.38 0.08"}, "moving_most_across_the_top": "the guest", "at_the_end": {"neighbours": {"N": {"count": 6, "shortest_Å": 2.27, "mean_Å": 2.41}, "Nb": {"count": 12, "shortest_Å": 3.16, "mean_Å": 3.41}}, "charge_e": 1.97, "volume_Å³": 13.1, "moment_μB": 0.0}, "jump_Å": 2.4, "neighbours_left_behind": 11, "other_atoms_that_moved_over_1_Å": [], "band": [[0.0, 0.0], [0.1, 0.08], [0.6, 0.74], [0.9, 1.5], [1.4, 1.83], [1.6, 1.66], [2.0, 1.17], [2.3, 0.83], [2.4, 0.74]], "moved_with_spin": false, "rise_in_the_cell's_pressure_from_start_to_top_GPa": 0.21, "estimated_change_at_a_relaxed_volume_eV": {"barrier": -0.01}}}, {"hop": 4, "cell": 3, "between_sites_of": "Nb", "barrier_eV": {"r²SCAN": 0.06, "PBEsol": 0.11, "RPBE": 0.0}, "end_over_start_eV": {"r²SCAN": 0.0, "PBEsol": 0.06, "RPBE": -0.07}, "substitution_energy_eV": {"r²SCAN": -0.18, "PBEsol": -0.07, "RPBE": -0.1}, "binding_to_the_vacancy_eV": {"r²SCAN": 0.75, "PBEsol": 0.71, "RPBE": 0.61}, "activation_over_the_host's_own_atom_eV": {"r²SCAN": -1.16, "PBEsol": -1.18, "RPBE": -1.12}, "barrier_of_the_host's_own_atom_eV": {"r²SCAN": 0.47, "PBEsol": 0.57, "RPBE": 0.51}, "vacancy's_formation_energy_with_no_guest_eV": {"r²SCAN": 1.53, "PBEsol": 1.88, "RPBE": 1.11}, "log10_of_the_hop's_rate_per_s": {"100 °C": {"r²SCAN": 12.0, "PBEsol": 11.5, "RPBE": 12.8, "spread": 1.3}, "400 °C": {"r²SCAN": 12.7, "PBEsol": 12.3, "RPBE": 13.1, "spread": 0.8}}, "in_r²SCAN": {"with_no_vacancy": {"distance_from_the_site_Å": 0.1, "neighbours": {"N": {"count": 5, "shortest_Å": 2.25, "mean_Å": 2.33}, "Nb": {"count": 10, "shortest_Å": 2.92, "mean_Å": 3.22}}, "charge_e": 1.68, "volume_Å³": 12.7, "moment_μB": 0.0}, "at_the_start": {"neighbours": {"N": {"count": 6, "shortest_Å": 2.26, "mean_Å": 2.48}, "Nb": {"count": 11, "shortest_Å": 2.95, "mean_Å": 3.45}}, "charge_e": 1.87, "volume_Å³": 13.4, "moment_μB": 0.0, "atoms_near": "N 0.91 -1.54 1.38; N -0.80 1.04 1.95; N 0.79 -0.72 -2.10; N 1.55 1.75 0.59; N -2.36 0.65 -0.38; Nb 0.58 -0.28 2.88; Nb -1.57 1.09 -2.29; N -1.85 -1.97 1.37; Nb 0.49 3.10 -0.60; Nb -0.77 -1.93 -2.51; Nb -2.22 2.40 0.91; Nb -3.28 -0.61 0.97; Nb 1.57 1.50 -2.82"}, "at_the_top": {"neighbours": {"N": {"count": 4, "shortest_Å": 2.22, "mean_Å": 2.35}, "Nb": {"count": 11, "shortest_Å": 3.01, "mean_Å": 3.45}}, "charge_e": 1.82, "volume_Å³": 14.6, "moment_μB": 0.0, "atoms_near": "N 0.17 -1.62 1.51; N 0.23 -0.82 -2.10; N 0.93 1.93 0.87; N -1.47 0.90 1.93; Nb -0.19 -0.33 2.98; Nb -0.17 3.06 -0.50; Nb 0.89 1.44 -2.74; Nb -2.31 1.04 -2.02; Nb 2.86 1.68 0.48; N -3.28 0.78 -0.14; Nb -1.49 -1.91 -2.35; N 2.81 -1.92 -0.12; Nb 1.56 -2.49 -1.94"}, "moving_most_across_the_top": "the guest", "at_the_end": {"neighbours": {"N": {"count": 4, "shortest_Å": 2.2, "mean_Å": 2.31}, "Nb": {"count": 11, "shortest_Å": 3.0, "mean_Å": 3.45}}, "charge_e": 1.79, "volume_Å³": 14.3, "moment_μB": 0.0}, "jump_Å": 1.5, "neighbours_left_behind": 6, "other_atoms_that_moved_over_1_Å": [], "band": [[0.0, 0.0], [0.0, 0.02], [0.1, 0.04], [0.3, 0.1], [0.5, 0.15], [0.7], [0.9], [1.3, 0.11], [1.5, 0.07]], "moved_with_spin": false, "rise_in_the_cell's_pressure_from_start_to_top_GPa": 0.64, "estimated_change_at_a_relaxed_volume_eV": {"barrier": -0.03}}}], "run_times": ["r²SCAN relaxations and elastic bands in our DFT code, for a hop into a vacancy, 3 runs (111 atoms): 34 to 56 s each on one H200.", "searches for lower electronic states, and single points in r²SCAN, PBEsol and RPBE, in our DFT code, 7 runs (111 to 112 atoms): 28 to 86 s each on one H200.", "a search for paths on the learned potential PET-MAD-S 1.6, 4 runs (111 atoms): 498 to 641 s each on 4 vCPUs (AMD EPYC).", "r²SCAN relaxations and elastic bands in our DFT code, for a hop into a vacancy, 5 runs (111 atoms): 23 to 42 s each on one H100.", "searches for lower electronic states, and single points in r²SCAN, PBEsol and RPBE, in our DFT code, 8 runs (111 to 112 atoms): 27 to 86 s each on one H100.", "r²SCAN relaxations in our DFT code, of a guest on the host's site, 4 runs (112 atoms): 111 to 166 s each on 8 vCPUs (AMD EPYC 9755).", "r²SCAN relaxation of an element's crystal in our DFT code, 2 runs (1 to 2 atoms): 9 to 22 s each on 8 vCPUs (AMD EPYC).", "PBEsol relaxation of an element's crystal in our DFT code, 2 runs (1 to 2 atoms): 7 to 14 s each on 8 vCPUs (AMD EPYC).", "RPBE relaxation of an element's crystal in our DFT code, 2 runs (1 to 2 atoms): 6 to 13 s each on 8 vCPUs (AMD EPYC)."]}